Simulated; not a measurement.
{"formula": "TaRh3", "space_group": "Pm-3m", "property": "relaxed structure and ground state", "method": {"name": "r²SCANh", "program": "dft", "in_general": "The crystal is relaxed with density functional theory in a plane-wave PAW code, using r²SCANh, a hybrid of r²SCAN with a tenth of exact exchange, with spin. DFT starts from a learned potential's guess (PET-MAD or PET-OMat) where that lies near the starting structure, and from the starting structure too where the guess goes far. A few collinear magnetic orders are tried wherever a moment survives, and the relaxation keeps the starting symmetry unless such an order lowers it. All this is at 0 K, for perfectly ordered crystals, without zero-point energy, spin–orbit coupling, a Hubbard U or long-range dispersion forces. Here r²SCAN relaxes each crystal first and searches its magnetic orders. r²SCANh then relaxes it again on a coarser k-mesh, and its energy is corrected to the usual mesh by the change that r²SCAN shows between the two. That leaves an error of about 2 meV per atom in an insulator, and up to 20 in a metal. Where both functionals give a crystal no moments and a gap of over 0.15 eV, and r²SCAN shows that the coarser mesh displaces its structure, that is corrected in the same way."}, "notes": ["r²SCANh began from r²SCAN's result, and ran on a coarser k-mesh. Its energy is corrected to the usual mesh by the change that r²SCAN shows between the two, which in a metal leaves it uncertain by 5 to 20 meV per atom."], "structure": {"cell": {"a": 3.852}, "sites": [["Ta", "1a", 0, 0, 0], ["Rh", "3c", 0, 0.5, 0.5]], "relaxed_in": "r²SCANh", "starting_structure": "a measured one from the Crystallography Open Database", "before_relaxation": {"space_group": "Pm-3m", "cell": {"a": 3.86}, "sites": [["Ta", "1a", 0, 0, 0], ["Rh", "3c", 0, 0.5, 0.5]]}}, "values": {"volume_Å3_per_atom": 14.29, "density_g_per_cm3": 14.23, "formation_energy_eV_per_atom": -0.743, "band_gap_eV": 0.0, "magnetic_order": "none"}, "measured": ["Measured at an unlisted temperature: a = 3.860 Å (Transactions of the American Institute of Mining, Metallurgical and Petroleum Engineers 215, 976, 1959; COD 1537859). The relaxed volume is 0.6% smaller."], "notes_on_the_results": {"notes": ["Relaxed TaRh₃: space group Pm-3m, 4 atoms in the primitive cell, 14.29 Å³ per atom, 14.23 g/cm³", "Neighbours: Ta has 12 Rh at 2.72 Å [cuboctahedron]. Rh has 4 Ta at 2.72 Å and 8 Rh at 2.72 Å [cuboctahedron]. The shortest Ta–Ta distance is 3.85 Å.", "Formation energy: −0.743 eV per atom, from bcc Ta (space group Im-3m) and fcc Rh (space group Fm-3m).", "Magnetism: no moments. No lower state with moments came from a search in r²SCAN, or from a start with high spins in r²SCANh.", "r²SCAN had relaxed the crystal to 14.42 Å³ per atom.", "Band gap (r²SCANh): none, so it is a metal."]}, "run_times": {"this_calculation": ["r²SCAN single point, 6 runs (4 atoms): from 3 s (500 k-points) to 7 s (9×9×9 k-mesh, spin-polarised, light settings) on 4 vCPUs, summing to 29 s.", "r²SCAN relaxation, 2 runs (4 atoms): 5 s (686 k-points, 5 steps) and 12 s (3,456 k-points, 4 steps) on 4 vCPUs.", "r²SCANh single point, 3 runs (4 atoms, 500 k-points): from 24 s to 75 s (spin-polarised) on 16 vCPUs, summing to 2.9 min.", "r²SCANh relaxation (4 atoms, 500 k-points, 4 steps): 64 s on 16 vCPUs (Intel Xeon).", "Together these used 67 vCPU-minutes."]}}